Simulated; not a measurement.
{"formula": "Zn2MnSe3", "space_group": "Cc", "property": "band gap", "method": {"name": "HSE06, without phonons or spin–orbit coupling", "program": "dft", "known_error": "In our tests on eight chalcogenides of divalent manganese, HSE06 missed the measured gap by 0.3 eV on average, and was about 1 eV too narrow in the one oxide."}, "notes": ["Whether the gap is direct is judged in the zone of the magnetic cell, which is twice as large as the crystal's primitive cell and folds its bands.", "Excitations within a partly filled d shell can absorb light far below this gap.", "The remaining notes are on the crystal's structure and ground state.", "r²SCAN can choose the wrong magnetic order, or give one to a crystal that really has none."], "structure": {"cell": {"a": 7.024, "b": 12.175, "c": 6.989, "beta": 109.31}, "sites": [["Zn", "4a", -0.0001, 0.0835, -0.0004], ["Zn", "4a", 0, 0.2474, 0.5], ["Mn", "4a", 0.0007, 0.4165, 0.9994], ["Se", "4a", 0.1184, 0.0822, 0.3721], ["Se", "4a", 0.1285, 0.2461, 0.8731], ["Se", "4a", 0.1297, 0.412, 0.3807]], "relaxed_in": "r²SCAN", "starting_structure": "a calculated one from the Alexandria database"}, "values": {"band_gap_eV": 2.68, "gap_type": "direct", "least_direct_gap_eV": 2.68}, "ground_state": {"method": "r²SCAN", "program": "dft", "energy_above_hull_meV_per_atom": 10, "band_gap_eV": 2.08, "magnetic_order": "antiferromagnetic"}, "run_times": {"this_property": ["HSE06 single point with band energies (24 atoms, 18 k-points, bands at 7 k-points, spin-polarised): 2.6 min on 32 vCPUs (AMD EPYC)."]}}